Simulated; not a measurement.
{"formula": "Zr5MnSb3", "space_group": "P-62m", "property": "surface energy and work function", "of": {"face": "(0 0 0 1)", "terminations": ["2 Zr, with Mn at 0.20 Å beneath it as cut", "Zr3Sb3, with 2 Zr at 1.47 Å beneath it as cut"]}, "method": {"name": "r²SCAN on a slab", "program": "dft", "known_error": "In our r²SCAN tests on four faces of Fe and Ni, work functions were 0.25 to 1.0 eV too low, and Fe's mean surface energy matched measurement; other magnets' are untested."}, "notes": ["The surface stress is rough: in our test on one face of a metal, it went from 0.8 to 1.9 N/m with the mesh and the thickness.", "The moments are sizes, for each element's outermost atoms, however deep those lie. Each is within a sphere whose radius is about 0.4 of its atom's shortest bond, so a change in that bond at the face changes the value by that alone.", "The cut breaks 21.4 Zr–Zr (2.93 to 3.75 Å), 18.4 Zr–Sb (3.05 to 3.09 Å) and 4.6 Zr–Mn (2.77 Å) bonds per nm², for the two new faces together.", "The slab's two sides differ, so its energy and stress are their means, and any pair of numbers is in the order of the terminations.", "The slab is bare and stoichiometric. A learned potential (PET-OMat) chose its cut and starting positions, from which r²SCAN relaxed it, with its middle held. A reconstruction may have been missed, and no other thickness was tried.", "The values leave out spin–orbit coupling.", "The remaining notes are on the crystal's structure and ground state.", "r²SCAN can give a metal moments that are too large, or that the real one lacks, and can choose the wrong order."], "caution": "Some of these results are doubtful; see the notes after them.", "structure": {"cell": {"a": 8.689, "c": 5.826}, "sites": [["Zr", "3f", 0.2555, 0, 0], ["Zr", "3g", 0.7137, 0, 0.5], ["Zr", "4h", "1/3", "2/3", 0.2518], ["Mn", "2e", 0, 0, 0.2854], ["Sb", "3f", 0.6093, 0, 0], ["Sb", "3g", 0.3725, 0, 0.5]], "relaxed_in": "r²SCAN", "starting_structure": "a calculated one from the Materials Cloud three-dimensional crystals database, as copied in the data set Massive Atomic Diversity", "slab": {"atoms": 72, "thickness_A": 11.7, "surface_cell": {"a": 8.69, "b": 15.04, "gamma": 90.0}}}, "values": {"mean_surface_energy_J_per_m2": 1.3, "work_function_eV": [3.25, 4.04], "mean_tensile_surface_stress_averaged_over_directions_N_per_m": 1.8, "outer_atoms_move_out_from_slab_middle_A": [{"Zr": -0.13}, {"Zr": -0.3, "Sb": 0.05}], "moment_within_spheres_of_topmost_atoms_μB": [{"Mn": 3.98}, {"Mn": 1.15}], "their_moment_within_spheres_in_the_crystal_μB": [{"Mn": 3.39}, {"Mn": 3.39}]}, "ground_state": {"method": "r²SCAN", "program": "dft", "energy_above_hull_meV_per_atom": 56, "magnetic_order": "antiferromagnetic"}, "notes_on_the_results": {"notes": ["The slab was started in the crystal's magnetic order, and no other was tried at the face. Some Mn atoms near a face lost over 1.5 μB. That may be real, but the run may also have settled in a higher state, which would make its values false.", "Another cut of this face gives 1.35 J/m², as the mean of its two sides.", "The remaining notes are on the crystal's structure and ground state.", "The crystal's relaxation began in space group P6_3/mcm with 18 atoms in the primitive cell, and didn't keep that symmetry.", "Against the structure on which the magnetic orders were first compared, the lowest one's relaxation shifts atoms by up to 0.21 Å."]}, "run_times": {"this_property": ["The learned potential PET-OMat, first guess at the structure, which DFT may not use (36 atoms): 9 s on 4 vCPUs (Intel Xeon).", "The learned potential PET-OMat, screening and relaxations of candidate slabs, 4 runs: from 8 s (at most 105 atoms) to 1.8 min (at most 96 atoms, 4 faces) on 16 vCPUs (AMD EPYC), summing to 4.0 min.", "r²SCAN relaxation in a fixed cell, 2 runs (72 atoms, spin-polarised, cell with vacuum): 8.4 min (15 k-points, 9 steps) and 29 min (16 k-points, 6 steps) on 16 vCPUs.", "r²SCAN relaxation in a fixed cell, 3 runs (72 atoms, spin-polarised, cell with vacuum): from 18 min (20 k-points, 17 steps) to 56 min (20 k-points, 18 steps) on 32 vCPUs, summing to 2.0 h.", "r²SCAN single point, 8 runs (spin-polarised): from 2.9 min (36 atoms, 324 k-points) to 48 min (72 atoms, 36 k-points, cell with vacuum) on 16 vCPUs, summing to 3.1 h.", "Together these used 123 vCPU-hours.", "These runs were for 5 cuts of its faces together."]}}